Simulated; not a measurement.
{"what": "The passage of one Re atom through monolayer 1H-MoS₂ with Nb in place of one Mo.", "series": ["Metals through monolayer 1H-MoS₂ with Nb in place of one Mo (the metal changes)", "Re through openings in monolayer 1H-MoS₂ (the opening changes)"], "method": "Plane-wave PAW DFT in our DFT code, with a smooth cutoff about 450 eV, Gaussian smearing of 0.01 eV, a dipole correction and a search for lower electronic states at each minimum and top. Structures, and every value that names no other method, are from r²SCAN+rVV10 on Γ alone, at its own lattice constant. The values of HSE06+rVV10, rev-vdW-DF2, RPBE are single points at those structures, and not their own minima or saddles. HSE06's rVV10 has our DFT code's own fitted damping. RPBE has no dispersion. Each value under energies includes the change that r²SCAN+rVV10 gave on a Γ-centred 3×3 k-mesh. The periodic cell is neutral, with one guest, and the sheet free-standing, with no substrate, metal film or field. Energies are static, with no zero-point or thermal terms, and with collinear spin and no spin–orbit coupling.", "search": "The learned potential PET-MAD-S 1.6 proposed the structures: it dropped the atom on up to ten spots of each face (or of one, where they're alike) and put it at 16 random places in the sheet, all within 2.4 Å of the defect's middle, and relaxed 14 ways through, of which 3 had their minima relaxed in DFT. The minima and tops given here were then relaxed in r²SCAN+rVV10, with every atom free and the cell fixed, the tops by a climbing elastic band. The atom was also dropped into the widest channel in r²SCAN+rVV10 itself. The path is the lowest over all those hops, which may be joined through copies by symmetry. Hops that looked far lower than the highest weren't climbed. No path was tried on which the atom stays behind in place of one of the sheet's, so a lower route may exist.", "lab_check": "The barriers are unchecked, as we found no measured one for a metal's passage through a known opening. Against related measurements, mostly on supported sheets or bulk crystals, r²SCAN+rVV10 missed two of our marks. Taking a top under the free atom's energy plus 0.3 eV as passable, it gave 4 of 5 reported outcomes (3 of them inferred with DFT's help), but not the only one that was blocked, Au at bilayer silica. For K on graphene it gave a binding 46% (0.46 eV) stronger, and a height just over 7% lower, than those on graphite, against marks of 25% and 7%. It met our marks on 6 bond lengths in graphene's holes (1.2% off on average; 4 are EXAFS fits of N-doped carbon powders) and on adatoms' sites and magnetism (5 of 6 right, but not Co's site).", "known_errors": "The search can miss a lower path or minimum. A second one, with other random starts and twice the effort, moved 5 of 58 random cases' barriers by over 0.1 eV: one down by 0.4 eV (53%), and four up by 8 to 14%. Another learned potential led DFT to a barrier over 0.1 eV lower in 2 of 27 (by 4 to 5%), and to such a deeper minimum in 1 of 28 (by 7% of its binding). Cells about twice as large moved 10 barriers by 0.05 eV on average (1.5% of their mean, but 45% of the smallest), and their binding energies by up to 7%, though the cases that depend most on the k-mesh weren't among them. In 4 cases VASP, on the same structures, differed by up to 0.02 eV in the barrier (at most 8%) and up to 0.13 eV in the binding energy (29% of that one).", "definitions": "A minimum counts if the guest has pulled none of the sheet's atoms from its place and lies within 3.2 Å of the defect's axis, or else only where no other was found. A landing is the lowest such one that an atom dropped from that side relaxed into, which can lie within the sheet, or at which the proposed paths stopped at over 2.1 Å from the middle on that side, if the way from there has the same top. A barrier is the path's top over that landing, so it leaves out the energy to get away again afterwards. The binding energy is the free atom's and the empty sheet's, less that of the deepest minimum that counts, which needn't lie on the path. A height is over the sheet's middle plane, as that lies about the atom. The solid metal is hcp Re.", "empty_sheet": {"cell": "Mo26S54Nb1", "unstrained_lattice_constant_A": 3.172, "faces_are_alike": true, "widest_straight_channel_radius_to_the_nuclei_A": 1.82, "cell_moment_muB": {"r²SCAN+rVV10": 1.0, "HSE06+rVV10": 1.0, "rev-vdW-DF2": 1.0, "RPBE": 1.0}, "highest_filled_and_lowest_empty_level_from_the_upper_vacuum_eV": {"r²SCAN+rVV10": [-6.12, -5.98], "HSE06+rVV10": [-6.37, -6.03]}, "about": "This is the lowest form that was found from starts near the plain cut. One whose atoms have hopped to other sites could be lower.", "largest_move_as_the_opening_relaxed_A": 0.05}, "free_atom_moment_muB": {"r²SCAN+rVV10": 5.0, "HSE06+rVV10": 5.0, "rev-vdW-DF2": 5.0, "RPBE": 5.0}, "outcome": "A trap lies on the path, out of which the atom has to climb about 3.5 eV in r²SCAN+rVV10, more than the barrier from above. In r²SCAN+rVV10 the cell's moment is 4 μB at the upper landing and 0 at the top, so the barrier assumes that the spin changes freely on the way.", "energies": {"barrier_from_above_eV": {"r²SCAN+rVV10": 1.89, "HSE06+rVV10": 1.57, "rev-vdW-DF2": 1.61, "RPBE": 2.09}, "binding_energy_eV": {"r²SCAN+rVV10": 3.77, "HSE06+rVV10": 3.5, "rev-vdW-DF2": 3.97, "RPBE": 2.94}, "top_over_the_free_atom_eV": {"r²SCAN+rVV10": -0.82, "HSE06+rVV10": -1.02, "rev-vdW-DF2": -1.14, "RPBE": 0.16}, "top_over_the_deepest_minimum_eV": {"r²SCAN+rVV10": 2.96, "HSE06+rVV10": 2.48, "rev-vdW-DF2": 2.83, "RPBE": 3.1}, "deepest_minimum_over_the_solid_metal_eV": {"r²SCAN+rVV10": 4.19}, "top_over_the_solid_metal_eV": {"r²SCAN+rVV10": 7.14}, "deepest_minimum_over_an_adatom_on_the_perfect_sheet_eV": {"r²SCAN+rVV10": -2.08, "HSE06+rVV10": -2.18, "rev-vdW-DF2": -2.1, "RPBE": -1.97}, "top_over_an_adatom_on_the_perfect_sheet_eV": {"r²SCAN+rVV10": 0.88, "HSE06+rVV10": 0.3, "rev-vdW-DF2": 0.72, "RPBE": 1.13}}, "landing_from_above": {"nearest_neighbours_A": {"S": [2.26, 2.27, 2.3], "Nb": [2.85]}, "guest_hirshfeld_moment_muB": 2.67, "guest_bader_charge_e": 0.7, "largest_move_of_a_sheet_atom_A": 0.12, "cell_moment_muB": {"r²SCAN+rVV10": 4.0, "HSE06+rVV10": 4.0, "rev-vdW-DF2": 4.0, "RPBE": 4.0}, "highest_filled_and_lowest_empty_level_from_the_upper_vacuum_eV": {"r²SCAN+rVV10": [-5.2, -4.53], "HSE06+rVV10": [-5.43, -4.26]}}, "top_of_the_path": {"nearest_neighbours_A": {"S": [2.25, 2.3, 2.4, 2.7], "Mo": [2.39, 2.61, 3.14], "Nb": [2.71]}, "guest_hirshfeld_moment_muB": 0.14, "guest_bader_charge_e": 0.62, "sheet_bonds_opened": ["Mo–S from 2.41 to 4.19 Å", "Mo–S from 2.41 to 3.67 Å", "Mo–Nb from 3.20 to 3.77 Å"], "sheet_bonds_made": ["Mo–S from 3.99 to 2.54 Å", "Mo–S from 3.99 to 2.57 Å"], "largest_move_of_a_sheet_atom_A": 1.47, "cell_moment_muB": {"r²SCAN+rVV10": 0.0, "HSE06+rVV10": 0.0, "rev-vdW-DF2": 0.0, "RPBE": 0.0}, "highest_filled_and_lowest_empty_level_from_the_upper_vacuum_eV": {"r²SCAN+rVV10": [-5.53, -5.02], "HSE06+rVV10": [-5.83, -4.91]}, "energy_of_bending_the_sheet_alone_eV": 6.41}, "lower_minimum_with_an_atom_of_the_sheet_out_of_its_place": {"under_the_deepest_that_counts_eV": 0.86, "from_the_axis_A": 2.83, "nearest_neighbours_A": {"S": [2.1, 2.4, 2.4], "Mo": [2.56, 2.56, 3.08], "Nb": [3.34]}, "sheet_bonds_opened": ["Mo–S from 2.40 to 3.71 Å", "Mo–S from 2.41 to 4.20 Å", "Mo–S from 2.41 to 4.21 Å"]}, "structures": {"about": "Cartesian positions in Å, from r²SCAN+rVV10, of the guest and of 24 of the sheet's atoms about its way.", "cell": [[14.276, 8.242, 0.0], [-14.276, 8.242, 0.0], [0.0, 0.0, 17.0]], "empty": ["Mo 3.20 -0.01 0.00", "Mo -4.76 2.75 0.00", "S -3.17 1.83 1.55", "S -3.17 1.83 -1.55", "Nb 0.00 0.00 0.00", "S 1.63 -0.94 1.56", "S 1.63 -0.94 -1.56", "Mo -1.59 2.78 0.00", "S 0.00 1.88 1.56", "S 0.00 1.88 -1.56", "S -1.59 4.60 1.55", "S -1.59 4.60 -1.55", "Mo 1.59 2.78 0.00", "S 3.17 1.83 1.55", "S 3.17 1.83 -1.55", "S 1.59 4.60 1.55", "S 1.59 4.60 -1.55", "Mo -1.61 -2.77 0.00", "Mo 1.61 -2.77 0.00", "S -4.78 -0.92 1.55", "S -4.78 -0.92 -1.55", "Mo -3.20 -0.01 0.00", "S -1.63 -0.94 1.56", "S -1.63 -0.94 -1.56"], "landing_from_above": ["Re -0.01 0.01 2.84", "Mo 3.20 0.02 0.00", "Mo -4.76 2.75 0.01", "S -3.18 1.83 1.57", "S -3.17 1.83 -1.53", "Nb -0.01 0.00 -0.02", "S 1.66 -0.93 1.63", "S 1.62 -0.94 -1.55", "Mo -1.60 2.77 0.03", "S 0.04 1.93 1.63", "S 0.00 1.87 -1.55", "S -1.59 4.61 1.57", "S -1.59 4.58 -1.55", "Mo 1.62 2.77 -0.01", "S 3.19 1.84 1.55", "S 3.18 1.84 -1.57", "S 1.61 4.60 1.55", "S 1.59 4.60 -1.57", "Mo -1.60 -2.79 0.01", "Mo 1.59 -2.77 0.02", "S -4.80 -0.93 1.56", "S -4.77 -0.91 -1.56", "Mo -3.21 0.00 0.02", "S -1.70 -1.00 1.65", "S -1.63 -0.94 -1.55"], "top_of_the_path": ["Re -1.80 1.74 0.48", "Mo 3.26 -0.08 -0.03", "Mo -4.78 2.66 0.12", "S -3.52 1.61 1.93", "S -3.19 1.68 -1.35", "Nb 0.08 -0.15 0.02", "S 1.70 -1.02 1.59", "S 1.65 -1.00 -1.62", "Mo -0.37 3.59 0.02", "S 0.27 1.73 1.69", "S 0.04 1.77 -1.49", "S -1.57 4.87 1.62", "S -1.56 4.87 -1.58", "Mo 1.89 2.55 -0.01", "S 3.36 1.71 1.59", "S 3.30 1.70 -1.66", "S 1.47 4.57 1.47", "S 1.46 4.55 -1.51", "Mo -1.65 -2.78 0.01", "Mo 1.63 -2.79 -0.02", "S -5.00 -1.09 1.62", "S -4.93 -1.03 -1.60", "Mo -3.49 -0.20 0.06", "S -1.73 -0.95 1.58", "S -1.72 -0.98 -1.53"]}, "run_times": ["relaxation with r²SCAN+rVV10 in our DFT code (3 atoms): 6 s on 8 vCPUs (AMD EPYC).", "starting structures, relaxed by the learned potential PET-MAD-S 1.6 (81 atoms): 45 s on 4 vCPUs (AMD EPYC).", "r²SCAN+rVV10 relaxations in our DFT code, with searches for lower electronic states, 22 runs (81 to 82 atoms): 160 to 3,168 s each on 16 vCPUs (AMD EPYC, AMD EPYC 9755, Intel Xeon).", "a search for resting places and paths, by the learned potential PET-MAD-S 1.6 (82 atoms): 3,949 s on 8 vCPUs (AMD EPYC).", "r²SCAN+rVV10 climbing elastic band in our DFT code, with a search for lower electronic states at its top, 6 runs (82 atoms): 636 to 1,944 s each on 16 vCPUs (AMD EPYC, AMD EPYC 9755, Intel Xeon).", "single points in our DFT code, with searches for lower electronic states, by r²SCAN+rVV10, rev-vdW-DF2, RPBE, 5 runs (1 to 82 atoms): 41 to 1,966 s each on 16 vCPUs (AMD EPYC, AMD EPYC 9755).", "HSE06+rVV10 single point in our DFT code, started from r²SCAN+rVV10's, with searches for lower electronic states, 3 runs (82 atoms): 48 to 111 s each on one H100.", "single points in our DFT code, with searches for lower electronic states, by r²SCAN+rVV10 (81 atoms): 248 s on 16 vCPUs (AMD EPYC).", "HSE06+rVV10 single point in our DFT code, started from r²SCAN+rVV10's, with searches for lower electronic states, 2 runs (1 to 81 atoms): 19 to 78 s each on one H200.", "r²SCAN+rVV10 relaxation of the solid metal in our DFT code (2 atoms): 11 s on 8 vCPUs (AMD EPYC)."]}